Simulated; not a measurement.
{"material": "Two layers of BN, parallel, under a vertical pressure of 0.5 GPa", "series": ["Two layers of BN, parallel: the vertical pressure changes"], "method": "Plane-wave PAW DFT in VASP, with static nuclei and a dipole correction, for a free-standing stack. It's relaxed in r²SCAN+rVV10 at 550 eV and 15×15 k-points, and again in each of rev-vdW-DF2, optB86b-vdW and LDA, on that method's own lattice. The lattice is the lone layer's. HSE06-D3(BJ) gives single points on the r²SCAN+rVV10 structures, at 450 eV and 12×12 k-points. Levels are generalised Kohn–Sham ones, on the mesh and the lines of symmetry, or for HSE06 on its mesh and at the main method's edges and valleys. Spin–orbit coupling is left out unless it's named, and starts with spin were tried in r²SCAN+rVV10. Each layer's type of structure is assumed, and it may never have been made in that form. The whole upper layer is shifted along the cell's long diagonal, and at each shift only its mean place in the plane is held. Each stacking keeps its symmetry, which in the hollows is threefold. Barriers and stresses are read from a Fourier series through those energies and slopes. The pressure is a constant force on the outermost atoms, whose work the energies include. Real bilayers switch by moving their walls, so the barrier gives no coercive field. The FFT grids are set by hand, so that compared runs share them, and VASP warns wherever one is under its accurate size.", "definitions": "In the eclipsed stacking the facing anions lie over each other, and the hollow ones are a third and two thirds of the cell's long diagonal from it. A stacking's letters are its planes' sites from the bottom, with capitals for the anions and a space between layers. Two layers are parallel if the sites run the same way from the first plane of each to its second. The binding energy is against the layers alone on the same lattice, per area of one interface, and a spacing is between the facing planes of atoms. The potential's step is the electrostatic potential in the vacuum above less that below, and so is positive where the dipole points up. An electron's vacuum level is that much higher below than above. The polarisation is the dipole per area, which is ε₀ times the step. The moved electrons are those that cross the middle of a gap as the layers are put together.", "known_errors": ["Against measurements, r²SCAN+rVV10's mean absolute error, as a share of their mean, is 16% for the steps of BN's and four dichalcogenides' parallel stacks of 2 to 6 layers (chiefly Wang et al., arXiv:2108.07659, and Cao et al., arXiv:2407.20303; 14 values, mostly too low; 18% in changes between like cases, with 13 of 16 the right way; mark met); 2.8% for a BN bilayer's steps up to 1.7 GPa (arXiv:2609.30491; 5 values, mostly too high; 13% in changes between like cases, with 10 of 10 the right way; mark met); 6% for the splittings at K between the layers of WSe₂ (2 values; 36% in changes between like cases, with 1 of 1 the right way; mark met); 7% for bilayers' shear modes (10 values, mostly too low; 29% in changes between like cases, with 4 of 4 the right way; mark met); 6% for their breathing modes (7 values, mostly too low; 48% in changes between like cases, with 5 of 5 the right way; mark met); 51% for a shear wall's width in WS₂ (Weston et al., arXiv:1911.12664, who don't define it; 1 value, too high; mark missed); 0.3% for hexagonal layers' lattice constants, against their bulk crystals' (11 values, mostly too high; 2.2% in changes between like cases, with 53 of 53 the right way; mark met); 1.6% for the distances between layers' middles, against their bulk crystals' (13 values, mostly too high; 3.4% in changes between like cases, with 67 of 67 the right way; mark met). The marks are our own, and were set beforehand.", "Barriers and binding energies weren't checked against measurements. In an early sample of these bilayers, the bridge's energy differs from the RPA's by 6% (40 cases, and 30% at worst) in r²SCAN+rVV10, and by 77% (40 cases, mostly above, and 124% at worst) in HSE06-D3(BJ). Neither the RPA nor HSE06-D3(BJ) has its own spacings, on which that energy depends steeply.", "The LDA has no long-range dispersion. Its binding energies in an early sample of bilayers differ from r²SCAN+rVV10's by 34% (144 cases, mostly below, and 50% at worst).", "In an early sample, Quantum ESPRESSO differs from VASP by 7% (47 cases, mostly below, and at worst −9.9 against +1.9 mV) in the step, and 11% (56 cases, mostly below, and 18% at worst) in the bridge's energy. Each such percentage is the sum of the differences' sizes over the sum of the values'. A later case can differ by more than the sample's worst.", "A Janus layer's own step differs between the codes through Quantum ESPRESSO's potentials, which were made for PBE. In one MoSSe layer its step is 11% under VASP's with PseudoDojo's and 5% over with SG15's, while harder potentials move VASP's by under 2%.", "Band edges and gaps weren't checked against measurements. These methods' gaps, HSE06's included, are usually under a free layer's quasiparticle gap."], "layers_from_the_bottom": [{"layer": "BN", "structure": "a flat honeycomb", "r²SCAN+rVV10": {"own_lattice_constant_A": 2.498, "strain_percent": 0.0, "size_of_its_own_step_V": 0.0}}], "symmetry": "The two hollow stackings are each other's mirror images, with the same energy and opposite dipoles. So only the first is listed, and the bridge and the eclipsed stacking have no vertical dipole.", "lattice_constant_A": {"r²SCAN+rVV10": 2.498, "rev-vdW-DF2": 2.509, "optB86b-vdW": 2.51, "LDA": 2.489}, "stackings": {"first hollow": {"sites": "Ab Bc", "spacing_A": {"r²SCAN+rVV10": 3.247, "rev-vdW-DF2": 3.237, "optB86b-vdW": 3.222, "LDA": 3.173}, "potential's_step_mV": {"r²SCAN+rVV10": 129.3, "rev-vdW-DF2": 149.7, "optB86b-vdW": 155.5, "LDA": 170.6, "HSE06-D3(BJ)": 123.3}, "upward_force_left_on_the_upper_layer_eV_per_A_per_cell": {"HSE06-D3(BJ)": 0.017}, "electrons_moved_up_1e12_per_cm2": {"r²SCAN+rVV10": [-3.41]}, "rise_of_the_mean_potential_at_the_atoms_between_the_layers_mV": {"r²SCAN+rVV10": 126.1, "rev-vdW-DF2": 145.3, "rev-vdW-DF2 with spin–orbit coupling": 145.3, "optB86b-vdW": 150.8, "LDA": 165.8, "HSE06": 120.2}, "shear_mode_of_rigid_layers_per_cm": {"r²SCAN+rVV10": 38.7, "rev-vdW-DF2": 37.4, "optB86b-vdW": 38.3, "LDA": 40.2}, "breathing_mode_of_rigid_layers_per_cm": {"r²SCAN+rVV10": 95.3, "rev-vdW-DF2": 93.5, "optB86b-vdW": 95.5, "LDA": 91.1}, "note_on_the_edges": "In rev-vdW-DF2, rev-vdW-DF2 with spin–orbit coupling, optB86b-vdW and HSE06 the conduction edge is a shallow state at Γ, which may reach far into the vacuum and so depend on its width. The vdW-DFs' are left out there, since their potential is noisy in the vacuum.", "gap_eV": {"r²SCAN+rVV10": 5.088, "LDA": 4.307, "HSE06": 5.759}, "valence_and_conduction_edges_against_the_vacuum_above_eV": {"r²SCAN+rVV10": [-5.965, -0.877], "LDA": [-5.974, -1.667], "HSE06": [-6.504, -0.744]}, "their_places": {"r²SCAN+rVV10": ["K, with 100% and 0% on the layers from the bottom", "M, with 37% and 63% on the layers from the bottom"], "HSE06": ["K, with 100% and 0% on the layers from the bottom", "Γ, with 42% and 58% on the layers from the bottom"]}}, "bridge": {"sites": "midway between the hollows", "energy_over_the_first_hollow_meV_per_cell": {"r²SCAN+rVV10": 5.17, "LDA": 5.44, "HSE06-D3(BJ)": 4.21}, "spacing_A": {"r²SCAN+rVV10": 3.285, "LDA": 3.219}, "upward_force_left_on_the_upper_layer_eV_per_A_per_cell": {"HSE06-D3(BJ)": 0.017}}, "eclipsed": {"sites": "Ab Ab", "energy_over_the_first_hollow_meV_per_cell": {"r²SCAN+rVV10": 33.04, "rev-vdW-DF2": 30.67, "optB86b-vdW": 32.21, "LDA": 32.17, "HSE06-D3(BJ)": 26.6}, "spacing_A": {"r²SCAN+rVV10": 3.52, "rev-vdW-DF2": 3.506, "optB86b-vdW": 3.492, "LDA": 3.504}, "upward_force_left_on_the_upper_layer_eV_per_A_per_cell": {"HSE06-D3(BJ)": 0.01}}}, "sliding_between_the_hollows": {"change_in_the_step_from_the_first_to_the_second_mV": {"r²SCAN+rVV10": -258.7, "rev-vdW-DF2": -299.4, "optB86b-vdW": -311.0, "LDA": -341.1, "HSE06-D3(BJ)": -246.7}, "half_the_change_in_polarisation_pC_per_m": {"r²SCAN+rVV10": 1.145, "rev-vdW-DF2": 1.325, "optB86b-vdW": 1.377, "LDA": 1.51, "HSE06-D3(BJ)": 1.092}, "methods_agree_on_that_change's_sign": "yes", "barrier_from_the_lower_hollow_meV_per_cell": {"r²SCAN+rVV10": 5.17, "LDA": 5.44}, "barrier_from_the_lower_hollow_meV_per_A2": {"r²SCAN+rVV10": 0.957, "LDA": 1.014}, "largest_shear_stress_out_of_the_lower_hollow_MPa": {"r²SCAN+rVV10": 330.0, "rev-vdW-DF2": 304.0, "optB86b-vdW": 319.0, "LDA": 351.0}}, "lone_wall_between_opposite_domains": {"model": "These are worked out from each method's sliding curve and the layer's stiffness, by the continuum Frenkel–Kontorova model of two flat sheets that share the strain, and not from a cell with a wall in it. A shear wall runs along the slip, and a tensile one across it. The width is the slip over its steepest gradient.", "layer's_C11_and_C12_N_per_m": {"r²SCAN+rVV10": [304.7, 64.7], "rev-vdW-DF2": [290.0, 63.8], "optB86b-vdW": [289.3, 63.8], "LDA": [299.1, 70.7]}, "shear_wall's_energy_eV_per_nm": {"r²SCAN+rVV10": 0.805, "rev-vdW-DF2": 0.755, "optB86b-vdW": 0.772, "LDA": 0.807}, "shear_wall's_width_nm": {"r²SCAN+rVV10": 6.38, "rev-vdW-DF2": 6.46, "optB86b-vdW": 6.31, "LDA": 6.03}, "tensile_wall's_energy_eV_per_nm": {"r²SCAN+rVV10": 1.282, "rev-vdW-DF2": 1.21, "optB86b-vdW": 1.237, "LDA": 1.306}, "tensile_wall's_width_nm": {"r²SCAN+rVV10": 10.17, "rev-vdW-DF2": 10.35, "optB86b-vdW": 10.1, "LDA": 9.75}}, "r²SCAN+rVV10_along_the_long_diagonal": {"shift_from_the_eclipsed_stacking_A": [0.0, 0.721, 1.442, 1.803, 2.163], "energy_meV_per_cell": [33.04, 17.92, 0.0, 2.84, 5.17], "spacing_A": [3.52, 3.386, 3.247, 3.268, 3.285], "potential's_step_mV": [0.0, 31.1, 129.3, 88.5, 0.0]}, "r²SCAN+rVV10_structure_in_the_first_hollow": {"cell_A": [[2.1632, -1.2489, 0.0], [2.1632, 1.2489, 0.0], [0.0, 0.0, 18.0]], "fractional_positions": {"N": "0.0000 0.0000 0.4097; 0.3333 0.3333 0.5902", "B": "0.3333 0.3333 0.4099; 0.6667 0.6667 0.5902"}}, "run_times": ["r²SCAN+rVV10 relaxation in VASP, 5 runs (2 to 4 atoms): 38 to 331 s each on 8 vCPUs (AMD EPYC).", "r²SCAN+rVV10 relaxation in VASP, 6 runs (2 to 4 atoms): 80 to 440 s each on 16 vCPUs (AMD EPYC).", "r²SCAN+rVV10 single point and bands in VASP (4 atoms): 72 s on 16 vCPUs (AMD EPYC).", "r²SCAN+rVV10 single points in VASP (4 atoms): 342 s on 8 vCPUs (Intel Xeon).", "rev-vdW-DF2 relaxation in VASP, 9 runs (2 to 4 atoms): 51 to 334 s each on 8 vCPUs (AMD EPYC).", "rev-vdW-DF2 single point and bands in VASP (4 atoms): 46 s on 8 vCPUs (AMD EPYC).", "rev-vdW-DF2 single point and bands with spin–orbit coupling in VASP (4 atoms): 143 s on 16 vCPUs (AMD EPYC).", "rev-vdW-DF2 single points in VASP (4 atoms): 227 s on 8 vCPUs (AMD EPYC).", "optB86b-vdW relaxation in VASP, 9 runs (2 to 4 atoms): 48 to 671 s each on 8 vCPUs (AMD EPYC, Intel Xeon).", "optB86b-vdW single point and bands in VASP (4 atoms): 78 s on 8 vCPUs (AMD EPYC).", "optB86b-vdW single points in VASP (4 atoms): 162 s on 8 vCPUs (AMD EPYC).", "LDA relaxation in VASP, 9 runs (2 to 4 atoms): 17 to 378 s each on 8 vCPUs (AMD EPYC, Intel Xeon).", "LDA single point and bands in VASP (4 atoms): 32 s on 8 vCPUs (Intel Xeon).", "LDA single points in VASP (4 atoms): 75 s on 8 vCPUs (Intel Xeon).", "HSE06-D3(BJ) single point in VASP, 3 runs (4 atoms): 95 to 271 s each on 32 vCPUs (AMD EPYC).", "r²SCAN+rVV10 single points with spin in VASP (4 atoms): 328 s on 8 vCPUs (AMD EPYC).", "r²SCAN+rVV10 single points of the layers, together and alone, in VASP (4 atoms): 157 s on 8 vCPUs (AMD EPYC)."]}